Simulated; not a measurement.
{"formula": "Cu2P7", "space_group": "C2/m", "property": "vacancy", "of": {"defect": "P vacancy", "site": ["P", "4i", 0.472, 0, 0.6445], "charge": 0}, "method": {"name": "r²SCAN supercell, relaxed in a fixed cell", "program": "dft", "known_error": "In 25 pure metals the vacancy's energy was 0.3 eV from the measured one on average and up to 1.1 eV off, and five vacancies other than O's in compounds with a gap were 0.2 to 1.1 eV too low; no alloy or metallic compound was checked, and of magnetic compounds only two oxides, whose O vacancies were 0.3 and 0.9 eV too high."}, "notes": ["It is in a supercell of 108 atoms that repeats every 12.6 Å.", "In the compound the chemical potential of P is at most its element's, and wherever it is lower, the vacancy costs less by as much.", "Only the neutral defect was calculated, though in a crystal with a gap a charged one may cost less.", "An element's sites are numbered in the order in which the structure lists them."], "structure": {"cell": {"a": 12.646, "b": 7.243, "c": 14.646, "beta": 107.51}, "sites": [["Cu", "4i", 0.0337, 0, 0.3557], ["Cu", "4i", 0.1562, 0, 0.9669], ["Cu", "4i", 0.2813, 0, 0.5732], ["Cu", "4i", 0.3809, 0, 0.2061], ["P", "4i", 0.1042, 0, 0.796], ["P", "4i", 0.2233, 0, 0.4074], ["P", "4i", 0.3462, 0, 0.0442], ["P", "4i", 0.472, 0, 0.6445], ["P", "8j", 0.0192, 0.2538, 0.5781], ["P", "8j", 0.0924, 0.2646, 0.0181], ["P", "8j", 0.1195, 0.3425, 0.1692], ["P", "8j", 0.2017, 0.2422, 0.6225], ["P", "8j", 0.2053, 0.2346, 0.7758]], "relaxed_in": "r²SCAN", "starting_structure": "a calculated one from the Materials Project"}, "values": {"formation_energy_with_its_atom_put_in_its_element_eV": 1.48, "the_same_with_no_atom_moved_eV": 2.27, "element_as": "black P (space group Cmce; measured enthalpies usually start from red P or else from white P, which lies higher)", "change_of_net_moment_muB": 1.0}, "ground_state": {"method": "r²SCAN", "program": "dft", "energy_above_hull_meV_per_atom": 0, "magnetic_order": "none"}, "notes_on_the_results": {"notes": ["Of the sites that DFT relaxed, the cheapest is P4.", "Relaxing moves the nearest atoms: 2 P by 0.19 Å inwards; 2 Cu by 0.50 to 0.69 Å outwards. The distances that shorten by 0.4 Å or more, to under 3.6 Å, are 2 Cu–Cu from 3.76 to 3.22 Å.", "The crystal's gap in r²SCAN is 0.80 eV, and the vacancy leaves 1.0 empty states in it, about 0.5 eV above the valence band. Its filled levels lie up to about 0.1 eV above the valence band.", "A learned potential (PET-OMat) gave DFT its first guesses, and found no other low minimum by pushing the atoms around this vacancy. From the undistorted crystal, DFT reached the same energy. Also relaxed: P1 from its first guess, 0.46 eV higher (its largest move is Cu's 0.67 Å and its shortest new contact is Cu–Cu at 3.23 Å); P3, 0.49 eV higher (its largest move is Cu's 0.45 Å); P2, 0.61 eV higher (its largest move is Cu's 0.38 Å); P7, 0.63 eV higher; P9 from its first guess, 0.72 eV higher; P8 from the undistorted crystal, 0.90 eV higher; P5, 0.90 eV higher; P6 from its first guess, 0.91 eV higher; P1 from a pushed guess, 0.93 eV higher; P6 from the undistorted crystal, 1.12 eV higher; P9 from the undistorted crystal, 1.21 eV higher.", "The remaining notes are on the crystal's structure and ground state.", "At its size, the gap in r²SCAN is typically 20 to 40% too narrow, by our tests, and can be under half the real one."]}, "run_times": {"this_property": ["The learned potential PET-OMat, relaxations of a supercell with a vacancy (107 atoms, 9 defect positions): 3.8 min on 16 vCPUs (AMD EPYC).", "r²SCAN relaxation in a fixed cell, 40 runs (9 k-points): from 45 s (107 atoms, 6 steps) to 10 min (107 atoms, spin-polarised, 6 steps) on 16 vCPUs, summing to 2.1 h.", "r²SCAN single point, 52 runs: from 27 s (36 atoms, 27 k-points) to 6.2 min (107 atoms, 9 k-points, spin-polarised) on 16 vCPUs, summing to 2.2 h.", "Together these used 69 vCPU-hours.", "Its runs, timed or not, include those on the perfect crystal, but not any shared ones behind its element's energy."]}}